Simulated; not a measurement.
{"formula": "Bi2O3", "space_group": "Pccn", "property": "point defect", "of": {"defect": "Pb on Bi's site"}, "method": {"name": "HSE06 supercell at one k-point, with the atoms held where r²SCAN left them after a search in PBEsol, and corrected for its size", "program": "VASP 6.6.1, with our DFT code for the band gap and the permittivities, and pydefect 0.10.1 for the correction", "known_error": "Only two deep acceptors' levels were checked, which were 0.06 and 0.13 eV deeper than measured."}, "notes": ["Charges from +1 to −1 were calculated, in a supercell of 80 atoms whose images lie 11.2 Å apart. There, at one mean-value k-point, away from Γ, VASP relaxed eight defect structures with PBEsol, and then, with r²SCAN, the best at each charge that the defect held. A relaxation stops, often at its first step in the second functional, once it is predicted to gain under 4 meV more in the first or 8 meV in the second, and that gain is counted. One that runs out of steps may have up to 50 meV left. The size correction (after Kumagai and Oba) uses a static permittivity of 15 to 63 by axis.", "Spin–orbit coupling is left out, and could move a level in the 6p shell of Pb by half an eV or more, though hardly one in its 6s shell.", "Only the nearest neighbours are listed, so longer bonds may be left out.", "In such a compound of Bi, HSE06's gap may be too wide as well as too narrow, and the levels' depths err with it."], "caution": "Some of these results are doubtful; see the notes after them.", "values": {"host_band_gap_eV": 3.27, "stable_charges": [1, -1], "transition_levels": [{"charges": "+1/-1", "above_valence_band_eV": 0.89, "below_conduction_band_eV": 2.39}]}, "structure": {"cell": {"a": 5.118, "b": 12.689, "c": 5.602}, "sites": [["Bi", "8e", 0.0418, 0.1261, 0.1823], ["O", "4c", 0.25, 0.25, 0.4902], ["O", "8e", 0.1256, 0.0575, 0.8343]], "relaxed_in": "r²SCAN", "starting_structure": "a measured one from the Crystallography Open Database"}, "ground_state": {"method": "r²SCAN", "program": "our DFT code", "energy_above_hull_meV_per_atom": 0, "magnetic_order": "none"}, "notes_on_the_results": {"notes": ["VASP then ran HSE06 on four of the defect's structures and on the perfect cell, with the atoms held. Those are the states that were stable in r²SCAN or might become so, and the hybrid hasn't tested any other charge. The valence-band top is the perfect cell's highest level, moved by r²SCAN's step from its k-point to the true top, and the gap of 3.3 eV is HSE06's by our DFT code. These values leave out spin–orbit coupling, which narrows the ground state's gap by 0.09 eV.", "As the Fermi level rises through the gap, the defect's charge goes from +1 to −1. (+1/−1) lies 0.89 eV above the valence-band top and 2.39 eV below the conduction-band bottom. It takes more than one electron at once (negative U), and there the charge 0 lies 0.20 eV higher.", "Counting from the valence-band top, the study from r²SCAN's energies, in the same gap, has (+1/−1) at 0.86 eV.", "At a charge of −1, it has 5 O at 2.25 to 2.70 Å, where Bi had 5 O at 2.09 to 2.57 Å. At a charge of +1, it has 5 O at 2.10 to 2.25 Å, where Bi had 4 O at 2.09 to 2.48 Å, and one O atom has moved 1.0 Å off its site.", "Another form of this crystal is 3 meV per atom lower, so this one may be unstable to a distortion that this supercell can't hold.", "The remaining notes are on the crystal's structure and ground state.", "Without spin–orbit coupling, a wide gap in r²SCAN of an oxide of Bi is typically within about 10% of the measured edge of absorption."]}, "run_times": {"this_property": ["Our DFT code, r²SCAN single point (20 atoms, 24 k-points): 14 s on 4 vCPUs (AMD EPYC).", "Our DFT code, HSE06 single point (20 atoms, 24 k-points): 51 s on 16 vCPUs (AMD EPYC).", "Our DFT code, r²SCAN single point with band energies (20 atoms, 64 k-points, bands at 4 k-points): 18 s on 4 vCPUs (AMD EPYC).", "Our DFT code, r²SCAN DFPT Γ-point phonons, permittivity and Born charges with their ground state (20 atoms, 48 k-points, further k-points of its own for the field's response): 1.7 min on 16 vCPUs (AMD EPYC).", "Our DFT code, r²SCAN DFPT Γ-point phonons with their ground state (20 atoms, 168 k-points): 2.4 min on 16 vCPUs (AMD EPYC).", "pydefect, finite-size charge corrections, 17 runs: 2 to 4 s each on 4 vCPUs, summing to 39 s.", "Its runs, timed or not, include those on the perfect crystal, and the semilocal search for the defect's structures."]}}